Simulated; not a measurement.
{"material": "Ti₃Au on β-Ga₂O₃(001)", "family": "contacts to zinc oxide and gallium oxide", "design": {"semiconductor": "beta-Ga2O3", "face": "(001)", "contact": "Ti3Au"}, "name": "Ti₃Au on β-Ga₂O₃(001)", "semiconductor": "beta-Ga2O3", "semiconductor_face": "(001)", "contact": "Ti3Au", "contact_structure": "relaxed from COD 1510314", "contact_space_group": "Pm-3n", "spin": "none, so any magnetic order is left out", "terminating_element": null, "segregated_element": null, "method": "Periodic cells of alternating semiconductor and contact, each with two interfaces and its own orientation of the contact, which takes the strain. The learned potential PET-MAD chose each cell's endings and arrangement. The DFT code then relaxed all but the semiconductor's middle in r²SCAN (PAW, 480 eV). A barrier joins r²SCAN's Fermi level to the bulk's HSE06 band edges through the electrostatic potential in that middle. It and the interface energy are means of the cell's two interfaces. The interface energy is against the bulk semiconductor and the strained contact, whose strain energy is the learned potential's, at the chemical potentials given, which are in the middle of any range that is left free, and against the pure element for any added atoms. That with no reservoir has each cell at the potentials that favour it least, of those that the two crystals allow. A relaxation has settled once its forces are under 0.12 eV/Å and the next step promises under 0.03 eV, or once they are under 0.35 eV/Å and two steps have gained under 0.03 eV.", "check_against_measurements": {"summary": "This method failed its comparison with measurements on such contacts. Against published electron barriers of 28 contacts on ZnO and β-Ga₂O₃, it was 0.57 eV off (root mean square), and 0.28 eV too low on average. The difference between two contacts was 0.75 eV off, which is worse than the 0.25 eV of predicting none, as it makes barriers vary with the metal far more than measured ones do. Compounds and interface energies are unchecked. That comparison came before the search was made to favour stoichiometric faces, and a rerun of most of its cases was still worse than predicting none. The calculated gaps of ZnO and β-Ga₂O₃ are only 2.50 and 4.19 eV, against a measured 3.35 (as quoted in Allen's thesis, University of Canterbury, 2008) and 4.88 (as quoted by Mock et al., Physical Review B 96, 245205, 2017), so hole barriers are probably too low. So these values are this method's, and aren't known to be a real contact's.", "properties": {}}, "notes": ["every interface is clean and at 0 K; the search lets the outer 3 to 4 Å of each crystal mix, which for a reactive metal can take up most or all of the contact, as that may be only 11 Å thick", "the search is short and can miss the lowest arrangement, and the barriers have no image lowering or band bending", "the k-mesh is shifted to leave out the zone's centre, so states at a band's very edge aren't sampled; a negative barrier means that the Fermi level lies in the band, and its size is rough", "in choosing the cells, any more or less O than a stoichiometric face has was priced at whichever end of the semiconductor's range of chemical potentials favours it least"], "caution": "Some of these results are doubtful; see the notes after them.", "electron_barrier_eV": -0.2, "hole_barrier_eV": 4.39, "hse06_band_gap_eV": 4.19, "interface_energy_J_per_m2": -3.03, "interface_energy_with_no_reservoir_J_per_m2": -0.53, "values_are": "means over the cells", "cells_without_a_result": 0, "barrier_standard_error_eV": 0.31, "barrier_standard_error_is": "from the difference between a cell's two interfaces", "chemical_potentials_against_the_elements_eV": {"Ga": -2.61, "O": -1.74, "Ti": -0.27, "Au": -0.8}, "cells": [{"contact_face": "(110)", "contact_strains_percent": [6.6, -4.4], "area_angstrom2": 74.5, "formula": "Au12Ga63O106Ti48", "electron_barrier_eV": -0.2, "hole_barrier_eV": 4.39, "interface_energy_J_per_m2": -3.03, "rough_electron_barriers_at_the_semiconductors_upper_and_lower_faces_from_the_field_in_its_middle_eV": [-0.51, 0.11], "k_mesh": [4, 4, 1], "largest_force_eV_per_angstrom": 0.211, "relaxation_settled": true, "thickest_mixed_layer_angstrom": 1.3, "contact_atoms": 60, "contact_atoms_over_3.6_angstrom_from_the_semiconductors": 26, "structure_from_the_learned_potential": {"lattice_angstrom": [[4.557, 6.128, 0.0], [-7.596, 6.128, 0.0], [0.81, 1.07, 36.994]], "species": ["Au", "Au", "Au", "Au", "Ti", "Ti", "Ti", "Ti", "Ti", "O", "Ti", "Ti", "O", "O", "Ti", "Ti", "Ti", "O", "Ti", "Ti", "O", "O", "O", "O", "Ga", "Ga", "O", "O", "O", "Ga", "O", "Ga", "Ga", "Ga", "Ga", "O", "O", "O", "O", "O", "O", "O", "O", "Ga", "Ga", "Ga", "Ga", "O", "O", "O", "O", "Ga", "Ga", "Ga", "Ga", "O", "O", "O", "O", "O", "O", "O", "O", "Ga", "Ga", "Ga", "Ga", "O", "O", "O", "O", "Ga", "Ga", "Ga", "Ga", "O", "O", "O", "O", "O", "O", "O", "O", "Ga", "Ga", "Ga", "Ga", "O", "O", "O", "O", "Ga", "Ga", "Ga", "Ga", "O", "O", "O", "O", "O", "O", "O", "O", "Ga", "Ga", "Ga", "Ga", "O", "O", "O", "O", "Ga", "Ga", "Ga", "Ga", "O", "O", "O", "O", "O", "O", "O", "O", "Ga", "Ga", "Ga", "Ga", "O", "O", "O", "O", "Ga", "Ga", "Ga", "Ga", "O", "O", "O", "O", "O", "O", "O", "O", "Ga", "Ga", "Ga", "Ga", "O", "O", "O", "O", "Ga", "Ga", "Ga", "Ga", "O", "O", "O", "O", "O", "O", "O", "O", "Ga", "Ga", "Ga", "Ga", "O", "O", "Ga", "Ga", "Ga", "O", "O", "O", "O", "Ga", "O", "O", "O", "O", "Ti", "O", "Ti", "Ti", "Ti", "Ti", "O", "O", "O", "Ti", "Ti", "Ti", "Ti", "Ti", "Ti", "Ti", "Au", "Au", "Au", "Au", "Ti", "Ti", "Ti", "Ti", "Ti", "Ti", "Ti", "Ti", "Ti", "Ti", "Ti", "Ti", "Au", "Au", "Au", "Au", "Ti", "Ti", "Ti", "Ti", "Ti", "Ti", "Ti", "Ti", "Ti", "Ti", "Ti", "Ti"], "cartesian_positions_angstrom": [[2.968, 4.29, -14.731], [-1.216, 2.729, -14.754], [-5.081, 5.666, -14.56], [-0.836, 7.201, -14.541], [1.718, 6.731, -13.879], [0.04, 0.393, -13.782], [-2.304, 9.54, -13.541], [-3.541, 3.407, -13.546], [0.904, 3.431, -13.184], [-3.366, 7.951, -12.99], [-3.016, 6.105, -12.63], [-0.752, 5.008, -12.643], [0.415, 1.669, -12.404], [-0.558, 9.465, -12.301], [-5.156, 7.809, -12.162], [3.033, 5.108, -12.082], [-5.738, 5.102, -11.942], [-2.321, 3.941, -11.89], [-1.438, 2.051, -11.748], [-0.051, 7.771, -11.581], [-0.338, 6.011, -10.917], [-3.215, 5.991, -10.678], [3.038, 6.339, -10.649], [-6.011, 6.408, -10.64], [-2.948, 9.568, -10.445], [1.148, 3.564, -10.447], [1.362, 8.266, -10.302], [-1.571, 8.242, -10.257], [-4.536, 8.442, -10.256], [-3.043, 4.073, -10.026], [-0.229, 2.362, -9.998], [0.036, 0.556, -9.425], [-1.61, 6.561, -9.429], [1.573, 6.571, -9.323], [-4.55, 6.676, -9.37], [-4.473, 4.683, -8.868], [1.422, 4.682, -8.914], [-3.017, 10.824, -8.867], [-1.702, 4.694, -8.843], [-0.022, 6.726, -8.183], [3.035, 6.731, -8.076], [-3.064, 6.815, -8.096], [-6.069, 6.766, -8.096], [-1.516, 10.922, -7.496], [-0.011, 4.789, -7.453], [3.074, 4.808, -7.43], [-3.062, 4.863, -7.341], [-3.049, 2.893, -7.252], [-4.574, 9.043, -7.237], [-1.507, 9.029, -7.232], [-0.01, 2.907, -7.179], [-0.006, 8.07, -6.822], [-1.532, 1.976, -6.783], [-6.081, 8.101, -6.776], [-3.04, 8.146, -6.78], [-3.018, 11.276, -6.29], [-4.588, 5.184, -6.279], [1.52, 5.153, -6.311], [-1.505, 5.191, -6.282], [0.001, 7.613, -5.064], [-1.524, 1.483, -5.044], [-3.041, 7.619, -5.05], [-6.076, 7.613, -5.039], [-3.038, 10.878, -4.484], [-4.557, 4.751, -4.484], [1.519, 4.751, -4.484], [-1.519, 4.751, -4.484], [0.0, 3.757, -4.196], [-4.557, 9.885, -4.196], [-3.038, 3.757, -4.196], [-1.519, 9.885, -4.196], [0.0, 1.848, -3.866], [-4.557, 7.976, -3.866], [1.519, 7.976, -3.866], [-1.519, 7.976, -3.866], [-3.038, 12.213, -3.178], [-4.557, 6.085, -3.178], [1.519, 6.085, -3.178], [-1.519, 6.085, -3.178], [0.0, 8.141, -2.462], [-1.519, 2.013, -2.462], [-3.038, 8.141, -2.462], [-6.076, 8.141, -2.462], [0.0, 6.251, -1.775], [3.038, 6.251, -1.775], [-3.038, 6.251, -1.775], [-6.076, 6.251, -1.775], [0.0, 4.341, -1.445], [3.038, 4.341, -1.445], [-3.038, 4.341, -1.445], [-1.519, 10.469, -1.445], [0.0, 9.476, -1.156], [-1.519, 3.348, -1.156], [-3.038, 9.476, -1.156], [1.519, 3.348, -1.156], [0.0, 0.476, -0.616], [-4.557, 6.604, -0.616], [1.519, 6.604, -0.616], [-1.519, 6.604, -0.616], [0.0, 9.008, 0.616], [-1.519, 2.88, 0.616], [-3.038, 9.008, 0.616], [1.519, 2.88, 0.616], [0.0, 0.008, 1.156], [-4.557, 6.136, 1.156], [1.519, 6.136, 1.156], [-1.519, 6.136, 1.156], [0.0, 5.143, 1.445], [3.038, 5.143, 1.445], [-3.038, 5.143, 1.445], [-6.076, 5.143, 1.445], [0.0, 3.233, 1.775], [-4.557, 9.361, 1.775], [-3.038, 3.233, 1.775], [-1.519, 9.361, 1.775], [0.0, 1.343, 2.462], [-4.557, 7.471, 2.462], [1.519, 7.471, 2.462], [-1.519, 7.471, 2.462], [0.0, 9.527, 3.178], [-1.519, 3.399, 3.178], [-3.038, 9.527, 3.178], [1.519, 3.399, 3.178], [0.0, 7.636, 3.866], [-1.519, 1.509, 3.866], [-3.038, 7.636, 3.866], [-6.076, 7.636, 3.866], [0.0, 5.727, 4.196], [3.038, 5.727, 4.196], [-3.038, 5.727, 4.196], [-6.076, 5.727, 4.196], [-4.557, 4.734, 4.484], [-1.519, 4.734, 4.484], [-3.038, 10.861, 4.484], [1.519, 4.734, 4.484], [0.004, 1.902, 5.032], [-4.558, 8.014, 5.062], [1.516, 7.993, 5.076], [-1.521, 7.966, 5.072], [-4.55, 4.268, 6.301], [-1.521, 4.356, 6.31], [-3.055, 10.409, 6.286], [1.532, 4.358, 6.307], [0.031, 1.406, 6.756], [-1.554, 7.441, 6.793], [1.527, 7.506, 6.813], [-4.57, 7.558, 6.807], [-6.067, 6.543, 7.167], [3.074, 6.59, 7.203], [-3.091, 6.56, 7.274], [-0.002, 6.595, 7.327], [-1.542, 10.759, 7.383], [0.014, 4.674, 7.438], [3.052, 4.676, 7.447], [-3.038, 4.644, 7.461], [0.061, 2.771, 8.044], [-1.604, 8.808, 8.111], [-4.544, 8.876, 8.175], [-3.063, 2.692, 8.218], [-4.574, 4.686, 8.877], [-3.029, 10.934, 8.886], [1.583, 4.875, 8.898], [-1.629, 4.762, 8.915], [-0.122, 8.878, 9.316], [-1.354, 2.915, 9.346], [-3.046, 8.952, 9.516], [1.605, 2.982, 9.546], [-6.106, 7.2, 9.853], [2.928, 7.272, 9.944], [-0.091, 0.162, 10.022], [-4.638, 6.098, 10.026], [1.462, 6.156, 10.26], [-3.121, 7.092, 10.266], [0.062, 7.324, 10.378], [0.06, 3.387, 10.544], [-1.476, 9.273, 10.691], [-1.694, 5.635, 10.788], [-4.437, 9.287, 10.832], [-3.238, 11.882, 11.833], [-4.911, 5.778, 11.902], [1.467, 5.379, 11.959], [-1.841, 10.577, 11.986], [-3.647, 3.296, 12.295], [-4.125, 7.699, 12.316], [-0.436, 8.059, 12.358], [0.198, 3.789, 12.457], [3.061, 4.318, 12.537], [-0.983, 2.17, 12.525], [1.647, 2.412, 12.748], [-2.246, 7.509, 12.893], [0.126, 0.992, 13.51], [-4.467, 4.594, 13.57], [-2.379, 2.718, 13.587], [1.125, 5.958, 14.014], [-1.674, 5.989, 14.084], [-2.52, 9.066, 14.172], [2.172, 3.006, 14.572], [3.7, 5.21, 15.227], [-0.042, 8.306, 15.212], [-4.269, 6.786, 15.219], [-0.386, 3.726, 15.244], [0.905, 1.467, 16.237], [-2.955, 4.405, 16.041], [-1.417, 10.68, 16.12], [2.518, 7.501, 16.036], [-3.981, 9.115, 17.102], [-0.267, 6.001, 16.874], [-2.178, 7.495, 16.883], [1.68, 4.546, 17.054], [4.318, 6.053, 17.917], [0.528, 9.065, 17.884], [-4.821, 5.954, 17.921], [-1.031, 2.962, 17.896], [1.489, 2.2, 18.805], [-2.335, 5.272, 18.774], [-1.923, 9.848, 18.853], [1.827, 6.808, 18.747], [3.21, 4.457, 19.691], [-0.697, 7.576, 19.695], [-3.618, 7.568, 19.726], [0.168, 4.551, 19.648], [-6.283, 5.997, 20.578], [-2.541, 3.005, 20.541], [-4.42, 4.464, 20.722], [-0.622, 1.446, 20.514], [2.098, 2.96, 21.362], [-1.737, 6.11, 21.509], [-2.62, 9.001, 21.784], [1.298, 6.073, 21.349]]}, "structure_relaxed_in_r2scan": {"lattice_angstrom": [[4.557, 6.128, 0.0], [-7.596, 6.128, 0.0], [0.805, 1.031, 37.01]], "species": ["Au", "Au", "Au", "Au", "Ti", "Ti", "Ti", "Ti", "Ti", "O", "Ti", "Ti", "O", "O", "Ti", "Ti", "Ti", "O", "Ti", "Ti", "O", "O", "O", "O", "Ga", "Ga", "O", "O", "O", "Ga", "O", "Ga", "Ga", "Ga", "Ga", "O", "O", "O", "O", "O", "O", "O", "O", "Ga", "Ga", "Ga", "Ga", "O", "O", "O", "O", "Ga", "Ga", "Ga", "Ga", "O", "O", "O", "O", "O", "O", "O", "O", "Ga", "Ga", "Ga", "Ga", "O", "O", "O", "O", "Ga", "Ga", "Ga", "Ga", "O", "O", "O", "O", "O", "O", "O", "O", "Ga", "Ga", "Ga", "Ga", "O", "O", "O", "O", "Ga", "Ga", "Ga", "Ga", "O", "O", "O", "O", "O", "O", "O", "O", "Ga", "Ga", "Ga", "Ga", "O", "O", "O", "O", "Ga", "Ga", "Ga", "Ga", "O", "O", "O", "O", "O", "O", "O", "O", "Ga", "Ga", "Ga", "Ga", "O", "O", "O", "O", "Ga", "Ga", "Ga", "Ga", "O", "O", "O", "O", "O", "O", "O", "O", "Ga", "Ga", "Ga", "Ga", "O", "O", "O", "O", "Ga", "Ga", "Ga", "Ga", "O", "O", "O", "O", "O", "O", "O", "O", "Ga", "Ga", "Ga", "Ga", "O", "O", "Ga", "Ga", "Ga", "O", "O", "O", "O", "Ga", "O", "O", "O", "O", "Ti", "O", "Ti", "Ti", "Ti", "Ti", "O", "O", "O", "Ti", "Ti", "Ti", "Ti", "Ti", "Ti", "Ti", "Au", "Au", "Au", "Au", "Ti", "Ti", "Ti", "Ti", "Ti", "Ti", "Ti", "Ti", "Ti", "Ti", "Ti", "Ti", "Au", "Au", "Au", "Au", "Ti", "Ti", "Ti", "Ti", "Ti", "Ti", "Ti", "Ti", "Ti", "Ti", "Ti", "Ti"], "cartesian_positions_angstrom": [[2.955, 4.325, -14.743], [-1.223, 2.742, -14.763], [-5.068, 5.648, -14.619], [-0.826, 7.259, -14.544], [1.689, 6.768, -13.87], [0.065, 0.396, -13.802], [-2.364, 9.534, -13.457], [-3.543, 3.457, -13.508], [0.92, 3.414, -13.244], [-3.421, 7.898, -12.99], [-3.023, 6.07, -12.567], [-0.736, 5.039, -12.656], [0.467, 1.668, -12.419], [-0.545, 9.486, -12.265], [-5.123, 7.849, -12.059], [3.032, 5.129, -12.106], [-5.705, 5.136, -12.028], [-2.309, 3.977, -11.872], [-1.431, 2.074, -11.759], [-0.053, 7.746, -11.652], [-0.239, 6.007, -10.77], [-3.172, 5.941, -10.598], [3.084, 6.339, -10.64], [-5.993, 6.368, -10.616], [-2.937, 9.54, -10.428], [0.945, 3.722, -10.535], [1.385, 8.282, -10.297], [-1.553, 8.225, -10.265], [-4.462, 8.374, -10.221], [-3.018, 4.04, -10.004], [-0.232, 2.372, -9.983], [0.052, 0.565, -9.453], [-1.586, 6.555, -9.436], [1.538, 6.572, -9.395], [-4.532, 6.65, -9.36], [-4.453, 4.671, -8.796], [1.415, 4.693, -8.897], [-3.006, 10.818, -8.831], [-1.688, 4.678, -8.779], [-0.018, 6.736, -8.137], [3.008, 6.734, -8.079], [-3.049, 6.816, -8.058], [-6.066, 6.769, -8.075], [-1.516, 10.936, -7.494], [-0.013, 4.802, -7.464], [3.069, 4.829, -7.463], [-3.059, 4.88, -7.325], [-3.049, 2.915, -7.146], [-4.572, 9.066, -7.172], [-1.504, 9.053, -7.149], [-0.015, 2.922, -7.113], [-0.005, 8.067, -6.817], [-1.532, 1.957, -6.797], [-6.082, 8.108, -6.783], [-3.041, 8.15, -6.778], [-3.027, 11.298, -6.268], [-4.588, 5.216, -6.245], [1.518, 5.156, -6.289], [-1.502, 5.214, -6.249], [-0.001, 7.625, -5.033], [-1.521, 1.494, -5.023], [-3.041, 7.635, -5.025], [-6.075, 7.632, -5.02], [-3.038, 10.878, -4.484], [-4.557, 4.751, -4.484], [1.519, 4.751, -4.484], [-1.519, 4.751, -4.484], [0.0, 3.757, -4.196], [-4.557, 9.885, -4.196], [-3.038, 3.757, -4.196], [-1.519, 9.885, -4.196], [0.0, 1.848, -3.866], [-4.557, 7.976, -3.866], [1.519, 7.976, -3.866], [-1.519, 7.976, -3.866], [-3.038, 12.213, -3.178], [-4.557, 6.085, -3.178], [1.519, 6.085, -3.178], [-1.519, 6.085, -3.178], [0.0, 8.141, -2.462], [-1.519, 2.013, -2.462], [-3.038, 8.141, -2.462], [-6.076, 8.141, -2.462], [0.0, 6.251, -1.775], [3.038, 6.251, -1.775], [-3.038, 6.251, -1.775], [-6.076, 6.251, -1.775], [0.0, 4.341, -1.445], [3.038, 4.341, -1.445], [-3.038, 4.341, -1.445], [-1.519, 10.469, -1.445], [0.0, 9.476, -1.156], [-1.519, 3.348, -1.156], [-3.038, 9.476, -1.156], [1.519, 3.348, -1.156], [0.0, 0.476, -0.616], [-4.557, 6.604, -0.616], [1.519, 6.604, -0.616], [-1.519, 6.604, -0.616], [0.0, 9.008, 0.616], [-1.519, 2.88, 0.616], [-3.038, 9.008, 0.616], [1.519, 2.88, 0.616], [0.0, 0.008, 1.156], [-4.557, 6.136, 1.156], [1.519, 6.136, 1.156], [-1.519, 6.136, 1.156], [0.0, 5.143, 1.445], [3.038, 5.143, 1.445], [-3.038, 5.143, 1.445], [-6.076, 5.143, 1.445], [0.0, 3.233, 1.775], [-4.557, 9.361, 1.775], [-3.038, 3.233, 1.775], [-1.519, 9.361, 1.775], [0.0, 1.343, 2.462], [-4.557, 7.471, 2.462], [1.519, 7.471, 2.462], [-1.519, 7.471, 2.462], [0.0, 9.527, 3.178], [-1.519, 3.399, 3.178], [-3.038, 9.527, 3.178], [1.519, 3.399, 3.178], [0.0, 7.636, 3.866], [-1.519, 1.509, 3.866], [-3.038, 7.636, 3.866], [-6.076, 7.636, 3.866], [0.0, 5.727, 4.196], [3.038, 5.727, 4.196], [-3.038, 5.727, 4.196], [-6.076, 5.727, 4.196], [-4.557, 4.734, 4.484], [-1.519, 4.734, 4.484], [-3.038, 10.861, 4.484], [1.519, 4.734, 4.484], [0.005, 1.884, 5.004], [-4.555, 8.002, 5.031], [1.517, 7.984, 5.039], [-1.524, 7.969, 5.043], [-4.552, 4.271, 6.282], [-1.521, 4.316, 6.273], [-3.048, 10.414, 6.275], [1.531, 4.329, 6.28], [0.023, 1.412, 6.756], [-1.544, 7.472, 6.798], [1.528, 7.536, 6.811], [-4.565, 7.559, 6.801], [-6.066, 6.543, 7.095], [3.065, 6.58, 7.127], [-3.078, 6.554, 7.202], [0.003, 6.584, 7.233], [-1.536, 10.769, 7.4], [0.008, 4.665, 7.439], [3.045, 4.677, 7.448], [-3.024, 4.636, 7.456], [0.05, 2.758, 8.03], [-1.581, 8.819, 8.118], [-4.53, 8.878, 8.144], [-3.071, 2.706, 8.202], [-4.572, 4.714, 8.852], [-3.025, 10.956, 8.876], [1.577, 4.876, 8.85], [-1.568, 4.783, 8.843], [-0.111, 8.903, 9.373], [-1.346, 2.927, 9.378], [-3.035, 8.979, 9.52], [1.618, 2.961, 9.536], [-6.09, 7.168, 9.816], [2.93, 7.248, 9.914], [-0.08, 0.159, 10.079], [-4.608, 6.089, 10.058], [1.448, 6.157, 10.237], [-3.085, 7.108, 10.238], [-0.024, 7.264, 10.364], [0.098, 3.372, 10.521], [-1.491, 9.326, 10.702], [-1.634, 5.696, 10.744], [-4.458, 9.304, 10.781], [-3.22, 11.936, 11.904], [-4.892, 5.826, 11.912], [1.47, 5.382, 11.922], [-1.866, 10.557, 12.109], [-3.727, 3.302, 12.352], [-4.128, 7.787, 12.267], [-0.539, 8.097, 12.424], [0.201, 3.836, 12.45], [3.028, 4.329, 12.592], [-1.05, 2.281, 12.509], [1.654, 2.468, 12.729], [-2.3, 7.389, 12.899], [-0.034, 1.045, 13.549], [-4.402, 4.727, 13.541], [-2.4, 2.793, 13.622], [1.135, 5.928, 14.058], [-1.676, 5.972, 14.163], [-2.63, 8.94, 14.193], [2.126, 2.99, 14.575], [3.741, 5.194, 15.24], [-0.058, 8.3, 15.226], [-4.257, 6.749, 15.281], [-0.392, 3.702, 15.269], [0.928, 1.415, 16.255], [-2.912, 4.434, 16.125], [-1.421, 10.581, 16.112], [2.449, 7.47, 16.056], [-4.002, 9.063, 17.109], [-0.259, 6.009, 16.937], [-2.144, 7.509, 16.967], [1.682, 4.526, 17.047], [4.321, 6.0, 17.901], [0.532, 9.064, 17.902], [-4.82, 5.957, 17.935], [-0.989, 2.96, 17.871], [1.494, 2.168, 18.8], [-2.33, 5.254, 18.808], [-1.942, 9.822, 18.849], [1.856, 6.799, 18.756], [3.209, 4.43, 19.708], [-0.65, 7.589, 19.741], [-3.584, 7.53, 19.776], [0.162, 4.543, 19.658], [-6.283, 5.978, 20.603], [-2.541, 3.012, 20.573], [-4.437, 4.463, 20.679], [-0.604, 1.452, 20.5], [2.058, 2.894, 21.32], [-1.7, 6.07, 21.544], [-2.625, 9.007, 21.787], [1.309, 6.074, 21.332]]}}], "notes_on_the_results": {"notes": ["in cell 1 one or more of the contact's atoms have at least four O neighbours, as in their oxide, which the mixed layer's thickness can miss; the barrier is that of this reacted interface", "in cell 1 the two interfaces together hold much more O than the semiconductor's formula gives, as the search could add and remove atoms; a real contact with less O to draw on could have another barrier", "at electron barriers under 0.31 eV the Fermi level is inside r²SCAN's own conduction band, whose electrons may hold the barrier up", "a negative interface energy may mean that the two crystals gain by reacting, or may come from where a free chemical potential was put in its range. The barrier is that of the arrangements found, and another search could give a different one", "the search could add or remove atoms at the chemical potentials given, as if from a reservoir, and the interface energy includes what that gained; had the two crystals been their only source, with pure elements left over, the same cells would give −0.53 J/m², or less if those elements reacted in turn", "the valence edge is the highest level on the k-mesh, without spin–orbit coupling, so the gap and the hole barrier may be a little over this method's converged values"]}, "run_times": ["structure search with the learned potential PET-MAD (229 atoms): 1,316 s on 16 vCPUs (AMD EPYC).", "r²SCAN relaxation (229 atoms): 494 s on 16 vCPUs (AMD EPYC).", "r²SCAN single point (229 atoms): 945 s on 60 vCPUs (Intel Xeon)."]}